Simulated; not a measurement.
{"material": "amorphous PrTaO₄ on GaN", "family": "amorphous insulators on GaN and silicon carbide", "design": {"channel": "GaN", "host": "Pr", "guest": "Ta", "share": 0.5, "nitrogen": 0}, "what": "one periodic stack of amorphous PrTaO₄ and GaN(0001), with two interfaces", "formula": "Ga120Pr17Ta17H18N120O77", "method": "Quenched from the melt with the learned potential PET-MAD, and partly relaxed in r²SCAN (our DFT code) with the channel's inner planes held. The barriers use this stack's line-up, HSE06 edges for the channel, and dielectric-dependent PBE0 edges for the vibrating glass. The channel is two mirrored halves, whose backs are capped with hydrogen and face each other across a gap.", "check_against_measurements": {"summary": "Barriers for holes were compared with 18 photoemission values from three groups, mostly of simple oxides on GaN. A change of insulator within one group's values was 0.63 eV off, against 1.03 eV for predicting no change, but among the metal oxides alone it was hardly better than predicting no change. Barriers for electrons failed the same check (1.6 eV off, no better than no change), and oxynitrides, the interface's own dipole and the other properties are unchecked.", "properties": {"barrier for holes": {"bar": "missed, with an error in a change of 0.63 eV, where 0.5 was allowed and predicting no change gives 1.03", "least_change_taken_as_resolved": "0.65 eV"}}, "failed": {"barrier for electrons": "an error in a change of 1.63 eV, against a bar of 0.50 and 1.60 for predicting no change"}}, "known_limit": "Against 12 measured cases on GaN and SiC, ten of this method's conduction edges were within about 0.8 eV, as often high as low. MgO's was about 3 eV too low, and that of an oxide of Al and Ti 1.5 eV too high. So a change in the barrier for electrons between insulators was no better than predicting none. Where our DFT code holds a lanthanide's 4f shell in the core, it uses pslibrary's PAW files with an added f projector. That projector was set by agreement with VASP, so a repeat in VASP isn't wholly independent.", "caveats": ["The learned potential treated Pr as La. DFT has Pr with its 4f shell in the core, so the edges leave out any 4f levels.", "By our own rule, a cell is partly crystallised if its cations' strongest Bragg peak is over half a perfect crystal's. Glassy ones have 0.15 to 0.4 of it, and some lie between.", "The hybrid's gaps of these glasses can miss those of real films by about 2 eV either way. Silica's is 9.9 eV against a measured 8.9 (Afanas'ev and Stesmans, 2000), and MgO's barriers on GaN are 2.3 eV for holes and 0.1 for electrons, against a measured 1.2 and 2.8 (Supardan and colleagues, 2019)."], "against_photoemission": "This very pair wasn't compared. In the check's Ta₂O₅ on GaN, the insulator's conduction edge over the channel's valence edge is 0.78 eV above one group's measured value, and the barrier for holes is 0.44 eV above one group's measured value. This design may miss by another amount.", "quench_ps": 13.8, "partly_crystallised": false, "strongest_bragg_peak_of_the_cations": 0.269, "barriers_ev": {"electrons": 1.641, "holes": 1.166}, "r2scan_gap_at_one_k_point_ev": 2.419, "largest_force_left_ev_angstrom": 0.047, "structure_from_learned_potential": {"lattice_angstrom": [[9.567, 5.524, 0.0], [-9.567, 5.524, 0.0], [0.0, 0.0, 46.601]], "sites_fractional": [["Ga", 0.0055, 0.499, 0.606], ["Ga", 0.172, 0.8333, 0.6025], ["Ga", 0.9995, 0.0115, 0.6023], ["Ga", 0.1672, 0.3318, 0.5937], ["Ga", 0.3351, 0.6643, 0.6032], ["Ga", 0.3314, 0.163, 0.5978], ["Ga", 0.4987, 0.4914, 0.6028], ["Ga", 0.6668, 0.8304, 0.6023], ["Ga", 0.5031, 0.9978, 0.603], ["Ga", 0.6644, 0.3291, 0.6031], ["Ga", 0.8485, 0.6794, 0.6041], ["Ga", 0.829, 0.163, 0.6012], ["N", 0.167, 0.6637, 0.5891], ["N", 0.3385, 0.998, 0.5881], ["N", 0.1672, 0.1667, 0.5855], ["N", 0.3364, 0.4985, 0.5882], ["N", 0.5015, 0.8309, 0.5885], ["N", 0.5016, 0.3306, 0.5872], ["N", 0.6686, 0.663, 0.5907], ["N", 0.8293, 0.9974, 0.5878], ["N", 0.6655, 0.1661, 0.5882], ["N", 0.8363, 0.5009, 0.5919], ["N", 0.0095, 0.8453, 0.5886], ["N", 0.9978, 0.3297, 0.5884], ["Ga", 0.1664, 0.666, 0.5471], ["Ga", 0.3342, 0.9984, 0.5461], ["Ga", 0.166, 0.1648, 0.5442], ["Ga", 0.3359, 0.5021, 0.5455], ["Ga", 0.5005, 0.8335, 0.5466], ["Ga", 0.5012, 0.3337, 0.5458], ["Ga", 0.6676, 0.6665, 0.5473], ["Ga", 0.8328, 0.9994, 0.5461], ["Ga", 0.6655, 0.1663, 0.5463], ["Ga", 0.834, 0.5003, 0.5479], ["Ga", 0.0016, 0.835, 0.5467], ["Ga", 0.9976, 0.3333, 0.5457], ["N", 0.0, 0.5, 0.5326], ["N", 0.1667, 0.8333, 0.5326], ["N", 0.0, 0.0, 0.5326], ["N", 0.1667, 0.3333, 0.5326], ["N", 0.3333, 0.6667, 0.5326], ["N", 0.3333, 0.1667, 0.5326], ["N", 0.5, 0.5, 0.5326], ["N", 0.6667, 0.8333, 0.5326], ["N", 0.5, 0.0, 0.5326], ["N", 0.6667, 0.3333, 0.5326], ["N", 0.8333, 0.6667, 0.5326], ["N", 0.8333, 0.1667, 0.5326], ["Ga", 0.0, 0.5, 0.4906], ["Ga", 0.1667, 0.8333, 0.4906], ["Ga", 0.0, 0.0, 0.4906], ["Ga", 0.1667, 0.3333, 0.4906], ["Ga", 0.3333, 0.6667, 0.4906], ["Ga", 0.3333, 0.1667, 0.4906], ["Ga", 0.5, 0.5, 0.4906], ["Ga", 0.6667, 0.8333, 0.4906], ["Ga", 0.5, 0.0, 0.4906], ["Ga", 0.6667, 0.3333, 0.4906], ["Ga", 0.8333, 0.6667, 0.4906], ["Ga", 0.8333, 0.1667, 0.4906], ["N", 0.1667, 0.6667, 0.4769], ["N", 0.3333, 1.0, 0.4769], ["N", 0.1667, 0.1667, 0.4769], ["N", 0.3333, 0.5, 0.4769], ["N", 0.5, 0.8333, 0.4769], ["N", 0.5, 0.3333, 0.4769], ["N", 0.6667, 0.6667, 0.4769], ["N", 0.8333, 1.0, 0.4769], ["N", 0.6667, 0.1667, 0.4769], ["N", 0.8333, 0.5, 0.4769], ["N", 0.0, 0.8333, 0.4769], ["N", 1.0, 0.3333, 0.4769], ["Ga", 0.1667, 0.6667, 0.4349], ["Ga", 0.3333, 1.0, 0.4349], ["Ga", 0.1667, 0.1667, 0.4349], ["Ga", 0.3333, 0.5, 0.4349], ["Ga", 0.5, 0.8333, 0.4349], ["Ga", 0.5, 0.3333, 0.4349], ["Ga", 0.6667, 0.6667, 0.4349], ["Ga", 0.8333, 1.0, 0.4349], ["Ga", 0.6667, 0.1667, 0.4349], ["Ga", 0.8333, 0.5, 0.4349], ["Ga", 0.0, 0.8333, 0.4349], ["Ga", 1.0, 0.3333, 0.4349], ["N", 0.0, 0.5, 0.4212], ["N", 0.1667, 0.8333, 0.4212], ["N", 0.0, 0.0, 0.4212], ["N", 0.1667, 0.3333, 0.4212], ["N", 0.3333, 0.6667, 0.4212], ["N", 0.3333, 0.1667, 0.4212], ["N", 0.5, 0.5, 0.4212], ["N", 0.6667, 0.8333, 0.4212], ["N", 0.5, 0.0, 0.4212], ["N", 0.6667, 0.3333, 0.4212], ["N", 0.8333, 0.6667, 0.4212], ["N", 0.8333, 0.1667, 0.4212], ["Ga", 0.0, 0.5, 0.3792], ["Ga", 0.1667, 0.8333, 0.3792], ["Ga", 0.0, 0.0, 0.3792], ["Ga", 0.1667, 0.3333, 0.3792], ["Ga", 0.3333, 0.6667, 0.3792], ["Ga", 0.3333, 0.1667, 0.3792], ["Ga", 0.5, 0.5, 0.3792], ["Ga", 0.6667, 0.8333, 0.3792], ["Ga", 0.5, 0.0, 0.3792], ["Ga", 0.6667, 0.3333, 0.3792], ["Ga", 0.8333, 0.6667, 0.3792], ["Ga", 0.8333, 0.1667, 0.3792], ["N", 0.1667, 0.6667, 0.3654], ["N", 0.3333, 1.0, 0.3654], ["N", 0.1667, 0.1667, 0.3654], ["N", 0.3333, 0.5, 0.3654], ["N", 0.5, 0.8333, 0.3654], ["N", 0.5, 0.3333, 0.3654], ["N", 0.6667, 0.6667, 0.3654], ["N", 0.8333, 1.0, 0.3654], ["N", 0.6667, 0.1667, 0.3654], ["N", 0.8333, 0.5, 0.3654], ["N", 0.0, 0.8333, 0.3654], ["N", 1.0, 0.3333, 0.3654], ["H", 0.3333, 1.0, 0.3435], ["H", 0.1667, 0.1667, 0.3435], ["H", 0.3333, 0.5, 0.3435], ["H", 0.5, 0.8333, 0.3435], ["H", 0.6667, 0.6667, 0.3435], ["H", 0.6667, 0.1667, 0.3435], ["H", 0.8333, 0.5, 0.3435], ["H", 0.0, 0.8333, 0.3435], ["H", 1.0, 0.3333, 0.3435], ["Ga", 0.0024, 0.5016, 0.0008], ["Ga", 0.1592, 0.8347, 0.0023], ["Ga", 0.9919, 0.9949, 0.9984], ["Ga", 0.1647, 0.3355, 0.9997], ["Ga", 0.3323, 0.6696, 0.0022], ["Ga", 0.333, 0.1683, 0.0003], ["Ga", 0.4974, 0.4996, 0.9989], ["Ga", 0.66, 0.8274, 0.9998], ["Ga", 0.4958, 0.9976, 0.0026], ["Ga", 0.6608, 0.3351, 0.0002], ["Ga", 0.8307, 0.6635, 0.0014], ["Ga", 0.8288, 0.1695, 0.9968], ["N", 0.1648, 0.6701, 0.0148], ["N", 0.3287, 0.0004, 0.0144], ["N", 0.1607, 0.1644, 0.0118], ["N", 0.3317, 0.5009, 0.0135], ["N", 0.4991, 0.8326, 0.0152], ["N", 0.4959, 0.3353, 0.0147], ["N", 0.6641, 0.6637, 0.0138], ["N", 0.8271, 0.9996, 0.0117], ["N", 0.6629, 0.1678, 0.0132], ["N", 0.8334, 0.4981, 0.0138], ["N", 0.994, 0.8336, 0.0145], ["N", 0.9968, 0.3315, 0.0135], ["Ga", 0.1663, 0.6669, 0.0564], ["Ga", 0.3329, 0.0005, 0.0562], ["Ga", 0.1657, 0.1661, 0.0549], ["Ga", 0.3336, 0.4997, 0.0556], ["Ga", 0.5004, 0.8331, 0.0565], ["Ga", 0.4998, 0.334, 0.0559], ["Ga", 0.6659, 0.666, 0.0556], ["Ga", 0.8325, 0.0004, 0.0546], ["Ga", 0.6673, 0.1675, 0.0553], ["Ga", 0.8334, 0.4995, 0.0557], ["Ga", 0.9991, 0.8338, 0.0562], ["Ga", 0.9992, 0.3325, 0.0553], ["N", 0.0, 0.5, 0.0695], ["N", 0.1667, 0.8333, 0.0695], ["N", 0.0, 0.0, 0.0695], ["N", 0.1667, 0.3333, 0.0695], ["N", 0.3333, 0.6667, 0.0695], ["N", 0.3333, 0.1667, 0.0695], ["N", 0.5, 0.5, 0.0695], ["N", 0.6667, 0.8333, 0.0695], ["N", 0.5, 0.0, 0.0695], ["N", 0.6667, 0.3333, 0.0695], ["N", 0.8333, 0.6667, 0.0695], ["N", 0.8333, 0.1667, 0.0695], ["Ga", 0.0, 0.5, 0.1115], ["Ga", 0.1667, 0.8333, 0.1115], ["Ga", 0.0, 0.0, 0.1115], ["Ga", 0.1667, 0.3333, 0.1115], ["Ga", 0.3333, 0.6667, 0.1115], ["Ga", 0.3333, 0.1667, 0.1115], ["Ga", 0.5, 0.5, 0.1115], ["Ga", 0.6667, 0.8333, 0.1115], ["Ga", 0.5, 0.0, 0.1115], ["Ga", 0.6667, 0.3333, 0.1115], ["Ga", 0.8333, 0.6667, 0.1115], ["Ga", 0.8333, 0.1667, 0.1115], ["N", 0.1667, 0.6667, 0.1252], ["N", 0.3333, 1.0, 0.1252], ["N", 0.1667, 0.1667, 0.1252], ["N", 0.3333, 0.5, 0.1252], ["N", 0.5, 0.8333, 0.1252], ["N", 0.5, 0.3333, 0.1252], ["N", 0.6667, 0.6667, 0.1252], ["N", 0.8333, 1.0, 0.1252], ["N", 0.6667, 0.1667, 0.1252], ["N", 0.8333, 0.5, 0.1252], ["N", 0.0, 0.8333, 0.1252], ["N", 1.0, 0.3333, 0.1252], ["Ga", 0.1667, 0.6667, 0.1672], ["Ga", 0.3333, 1.0, 0.1672], ["Ga", 0.1667, 0.1667, 0.1672], ["Ga", 0.3333, 0.5, 0.1672], ["Ga", 0.5, 0.8333, 0.1672], ["Ga", 0.5, 0.3333, 0.1672], ["Ga", 0.6667, 0.6667, 0.1672], ["Ga", 0.8333, 1.0, 0.1672], ["Ga", 0.6667, 0.1667, 0.1672], ["Ga", 0.8333, 0.5, 0.1672], ["Ga", 0.0, 0.8333, 0.1672], ["Ga", 1.0, 0.3333, 0.1672], ["N", 0.0, 0.5, 0.1809], ["N", 0.1667, 0.8333, 0.1809], ["N", 0.0, 0.0, 0.1809], ["N", 0.1667, 0.3333, 0.1809], ["N", 0.3333, 0.6667, 0.1809], ["N", 0.3333, 0.1667, 0.1809], ["N", 0.5, 0.5, 0.1809], ["N", 0.6667, 0.8333, 0.1809], ["N", 0.5, 0.0, 0.1809], ["N", 0.6667, 0.3333, 0.1809], ["N", 0.8333, 0.6667, 0.1809], ["N", 0.8333, 0.1667, 0.1809], ["Ga", 0.0, 0.5, 0.2229], ["Ga", 0.1667, 0.8333, 0.2229], ["Ga", 0.0, 0.0, 0.2229], ["Ga", 0.1667, 0.3333, 0.2229], ["Ga", 0.3333, 0.6667, 0.2229], ["Ga", 0.3333, 0.1667, 0.2229], ["Ga", 0.5, 0.5, 0.2229], ["Ga", 0.6667, 0.8333, 0.2229], ["Ga", 0.5, 0.0, 0.2229], ["Ga", 0.6667, 0.3333, 0.2229], ["Ga", 0.8333, 0.6667, 0.2229], ["Ga", 0.8333, 0.1667, 0.2229], ["N", 0.1667, 0.6667, 0.2367], ["N", 0.3333, 1.0, 0.2367], ["N", 0.1667, 0.1667, 0.2367], ["N", 0.3333, 0.5, 0.2367], ["N", 0.5, 0.8333, 0.2367], ["N", 0.5, 0.3333, 0.2367], ["N", 0.6667, 0.6667, 0.2367], ["N", 0.8333, 1.0, 0.2367], ["N", 0.6667, 0.1667, 0.2367], ["N", 0.8333, 0.5, 0.2367], ["N", 0.0, 0.8333, 0.2367], ["N", 1.0, 0.3333, 0.2367], ["H", 0.3333, 1.0, 0.2586], ["H", 0.1667, 0.1667, 0.2586], ["H", 0.3333, 0.5, 0.2586], ["H", 0.5, 0.8333, 0.2586], ["H", 0.6667, 0.6667, 0.2586], ["H", 0.6667, 0.1667, 0.2586], ["H", 0.8333, 0.5, 0.2586], ["H", 0.0, 0.8333, 0.2586], ["H", 1.0, 0.3333, 0.2586], ["O", 0.3653, 0.115, 0.6879], ["O", 0.2068, 0.6844, 0.9158], ["O", 0.0346, 0.395, 0.9107], ["O", 0.676, 0.7542, 0.8029], ["Ta", 0.1796, 0.5132, 0.9359], ["O", 0.0218, 0.4259, 0.8401], ["Pr", 0.2265, 0.3529, 0.7734], ["Ta", 0.6099, 0.2242, 0.8582], ["O", 0.8027, 0.1548, 0.6409], ["O", 0.445, 0.7507, 0.7808], ["O", 0.247, 0.1412, 0.786], ["Pr", 0.0965, 0.9574, 0.6637], ["O", 0.8229, 0.0772, 0.6944], ["O", 0.1957, 0.8459, 0.6419], ["O", 0.0534, 0.9553, 0.9047], ["Ta", 0.2794, 0.7362, 0.7677], ["Pr", 0.314, 0.0705, 0.7375], ["O", 0.5378, 0.81, 0.9065], ["O", 0.0889, 0.8753, 0.8207], ["Ta", 0.9491, 0.2789, 0.8661], ["O", 0.7002, 0.2629, 0.8227], ["Ta", 0.8454, 0.1747, 0.7336], ["O", 0.0913, 0.8677, 0.7142], ["O", 0.8486, 0.1123, 0.898], ["O", 0.6122, 0.7773, 0.9617], ["O", 0.5408, 0.3494, 0.8585], ["Pr", 0.84, 0.4386, 0.93], ["O", 0.8822, 0.8311, 0.8576], ["O", 0.1408, 0.5598, 0.7783], ["O", 0.6876, 0.8462, 0.6437], ["Pr", 0.6982, 0.3853, 0.733], ["O", 0.3146, 0.6789, 0.9625], ["O", 0.8838, 0.5942, 0.7593], ["O", 0.4376, 0.0723, 0.83], ["Ta", 0.913, 0.7429, 0.7277], ["O", 0.2898, 0.9017, 0.7835], ["O", 0.6415, 0.583, 0.7555], ["O", 0.796, 0.5772, 0.8158], ["O", 0.7086, 0.005, 0.7523], ["Pr", 0.9152, 0.4565, 0.8008], ["O", 0.355, 0.6577, 0.6413], ["O", 0.8015, 0.8047, 0.7096], ["O", 0.7565, 0.7835, 0.915], ["O", 0.3245, 0.5219, 0.7381], ["O", 0.5338, 0.3954, 0.6952], ["Pr", 0.0588, 0.1682, 0.9244], ["Pr", 0.3523, 0.4025, 0.8692], ["O", 0.5194, 0.9776, 0.6431], ["Pr", 0.7455, 0.5849, 0.8668], ["O", 0.3491, 0.5444, 0.9161], ["Pr", 0.3217, 0.7776, 0.6719], ["Ta", 0.7704, 0.6757, 0.7848], ["O", 0.4674, 0.9601, 0.9637], ["O", 0.3313, 0.6141, 0.8486], ["O", 0.0282, 0.2298, 0.7405], ["O", 0.8124, 0.2717, 0.7663], ["Ta", 0.0753, 0.917, 0.8643], ["O", 0.5765, 0.5175, 0.909], ["Pr", 0.0081, 0.2916, 0.6682], ["Pr", 0.6065, 0.0671, 0.7913], ["O", 0.0307, 0.5146, 0.9613], ["Ta", 0.4574, 0.2681, 0.6609], ["O", 0.9717, 0.9662, 0.9584], ["Pr", 0.7285, 0.9239, 0.865], ["Pr", 0.3602, 0.8177, 0.871], ["O", 0.3704, 0.9569, 0.9125], ["Ta", 0.3778, 0.4352, 0.7094], ["Ta", 0.2965, 0.8373, 0.9427], ["O", 0.3023, 0.7787, 0.7298], ["O", 0.3914, 0.4821, 0.808], ["O", 0.7937, 0.3349, 0.8769], ["O", 0.3611, 0.1916, 0.9614], ["O", 0.1394, 0.7981, 0.8694], ["O", 0.6104, 0.2789, 0.6426], ["O", 0.1687, 0.3614, 0.9598], ["O", 0.8351, 0.308, 0.7096], ["O", 0.8473, 0.6697, 0.9618], ["Ta", 0.6778, 0.988, 0.6637], ["O", 0.1093, 0.2637, 0.8745], ["O", 0.8561, 0.1354, 0.84], ["Ta", 0.9175, 0.8015, 0.9319], ["O", 0.0166, 0.0811, 0.6395], ["O", 0.8336, 0.5864, 0.7033], ["O", 0.2405, 0.3355, 0.6831], ["O", 0.8885, 0.7388, 0.6419], ["O", 0.3177, 0.2755, 0.9114], ["Ta", 0.4809, 0.6695, 0.8223], ["O", 0.9109, 0.6569, 0.9077], ["O", 0.1511, 0.8453, 0.9612], ["O", 0.5046, 0.6209, 0.696], ["O", 0.6529, 0.3601, 0.9615], ["O", 0.2214, 0.096, 0.8498], ["O", 0.5781, 0.2593, 0.9117], ["O", 0.579, 0.6446, 0.854], ["O", 0.0317, 0.4689, 0.6432], ["O", 0.493, 0.4955, 0.9588], ["O", 0.9057, 0.8338, 0.7647], ["Pr", 0.6356, 0.0684, 0.9254], ["O", 0.5368, 0.8652, 0.8323], ["Ta", 0.5498, 0.6656, 0.9287], ["Ta", 0.478, 0.3266, 0.9343], ["Ta", 0.261, 0.0297, 0.8134], ["O", 0.5829, 0.0539, 0.8745], ["O", 0.3482, 0.2985, 0.7385], ["O", 0.5509, 0.8958, 0.6941], ["O", 0.3023, 0.159, 0.6369], ["Pr", 0.6921, 0.6342, 0.669], ["Pr", 0.589, 0.7761, 0.7341], ["O", 0.5284, 0.159, 0.7554], ["O", 0.4962, 0.4501, 0.6418], ["O", 0.8206, 0.1822, 0.9578]]}, "structure_after_r2scan": {"lattice_angstrom": [[9.567, 5.524, 0.0], [-9.567, 5.524, 0.0], [0.0, 0.0, 46.601]], "sites_fractional": [["Ga", 0.0041, 0.5008, 0.6051], ["Ga", 0.1738, 0.8327, 0.6026], ["Ga", 0.9994, 0.0066, 0.6024], ["Ga", 0.168, 0.3312, 0.5951], ["Ga", 0.3346, 0.6639, 0.6041], ["Ga", 0.3318, 0.1634, 0.5987], ["Ga", 0.5007, 0.4911, 0.6034], ["Ga", 0.6682, 0.83, 0.6029], ["Ga", 0.5063, 0.9978, 0.6037], ["Ga", 0.6655, 0.3281, 0.6028], ["Ga", 0.8483, 0.6781, 0.6046], ["Ga", 0.8327, 0.1637, 0.6021], ["N", 0.1684, 0.664, 0.5887], ["N", 0.3413, 0.9995, 0.5885], ["N", 0.1675, 0.166, 0.5859], ["N", 0.3376, 0.498, 0.5888], ["N", 0.5025, 0.8304, 0.5889], ["N", 0.5021, 0.3295, 0.5874], ["N", 0.6693, 0.663, 0.5906], ["N", 0.8302, 0.9972, 0.588], ["N", 0.6683, 0.1655, 0.5884], ["N", 0.8345, 0.5004, 0.5911], ["N", 0.0103, 0.8424, 0.5884], ["N", 0.9997, 0.3308, 0.5885], ["Ga", 0.1668, 0.6663, 0.5471], ["Ga", 0.3347, 0.9988, 0.5466], ["Ga", 0.1662, 0.1651, 0.5447], ["Ga", 0.3358, 0.5019, 0.5462], ["Ga", 0.5006, 0.8334, 0.5471], ["Ga", 0.5011, 0.3335, 0.5461], ["Ga", 0.6676, 0.6665, 0.5476], ["Ga", 0.8326, 0.9994, 0.5465], ["Ga", 0.666, 0.1661, 0.5467], ["Ga", 0.8335, 0.5005, 0.5479], ["Ga", 0.0016, 0.8346, 0.5469], ["Ga", 0.9981, 0.3332, 0.5461], ["N", 0.0, 0.5, 0.5326], ["N", 0.1667, 0.8333, 0.5326], ["N", 0.0, 0.0, 0.5326], ["N", 0.1667, 0.3333, 0.5326], ["N", 0.3333, 0.6667, 0.5326], ["N", 0.3333, 0.1667, 0.5326], ["N", 0.5, 0.5, 0.5326], ["N", 0.6667, 0.8333, 0.5326], ["N", 0.5, 0.0, 0.5326], ["N", 0.6667, 0.3333, 0.5326], ["N", 0.8333, 0.6667, 0.5326], ["N", 0.8333, 0.1667, 0.5326], ["Ga", 0.0, 0.5, 0.4906], ["Ga", 0.1667, 0.8333, 0.4906], ["Ga", 0.0, 0.0, 0.4906], ["Ga", 0.1667, 0.3333, 0.4906], ["Ga", 0.3333, 0.6667, 0.4906], ["Ga", 0.3333, 0.1667, 0.4906], ["Ga", 0.5, 0.5, 0.4906], ["Ga", 0.6667, 0.8333, 0.4906], ["Ga", 0.5, 0.0, 0.4906], ["Ga", 0.6667, 0.3333, 0.4906], ["Ga", 0.8333, 0.6667, 0.4906], ["Ga", 0.8333, 0.1667, 0.4906], ["N", 0.1667, 0.6667, 0.4769], ["N", 0.3333, 1.0, 0.4769], ["N", 0.1667, 0.1667, 0.4769], ["N", 0.3333, 0.5, 0.4769], ["N", 0.5, 0.8333, 0.4769], ["N", 0.5, 0.3333, 0.4769], ["N", 0.6667, 0.6667, 0.4769], ["N", 0.8333, 1.0, 0.4769], ["N", 0.6667, 0.1667, 0.4769], ["N", 0.8333, 0.5, 0.4769], ["N", 0.0, 0.8333, 0.4769], ["N", 1.0, 0.3333, 0.4769], ["Ga", 0.1667, 0.6667, 0.4349], ["Ga", 0.3333, 1.0, 0.4349], ["Ga", 0.1667, 0.1667, 0.4349], ["Ga", 0.3333, 0.5, 0.4349], ["Ga", 0.5, 0.8333, 0.4349], ["Ga", 0.5, 0.3333, 0.4349], ["Ga", 0.6667, 0.6667, 0.4349], ["Ga", 0.8333, 1.0, 0.4349], ["Ga", 0.6667, 0.1667, 0.4349], ["Ga", 0.8333, 0.5, 0.4349], ["Ga", 0.0, 0.8333, 0.4349], ["Ga", 1.0, 0.3333, 0.4349], ["N", 0.0, 0.5, 0.4212], ["N", 0.1667, 0.8333, 0.4212], ["N", 0.0, 0.0, 0.4212], ["N", 0.1667, 0.3333, 0.4212], ["N", 0.3333, 0.6667, 0.4212], ["N", 0.3333, 0.1667, 0.4212], ["N", 0.5, 0.5, 0.4212], ["N", 0.6667, 0.8333, 0.4212], ["N", 0.5, 0.0, 0.4212], ["N", 0.6667, 0.3333, 0.4212], ["N", 0.8333, 0.6667, 0.4212], ["N", 0.8333, 0.1667, 0.4212], ["Ga", 0.0, 0.5, 0.3792], ["Ga", 0.1667, 0.8333, 0.3792], ["Ga", 0.0, 0.0, 0.3792], ["Ga", 0.1667, 0.3333, 0.3792], ["Ga", 0.3333, 0.6667, 0.3792], ["Ga", 0.3333, 0.1667, 0.3792], ["Ga", 0.5, 0.5, 0.3792], ["Ga", 0.6667, 0.8333, 0.3792], ["Ga", 0.5, 0.0, 0.3792], ["Ga", 0.6667, 0.3333, 0.3792], ["Ga", 0.8333, 0.6667, 0.3792], ["Ga", 0.8333, 0.1667, 0.3792], ["N", 0.1667, 0.6667, 0.3654], ["N", 0.3333, 1.0, 0.3654], ["N", 0.1667, 0.1667, 0.3654], ["N", 0.3333, 0.5, 0.3654], ["N", 0.5, 0.8333, 0.3654], ["N", 0.5, 0.3333, 0.3654], ["N", 0.6667, 0.6667, 0.3654], ["N", 0.8333, 1.0, 0.3654], ["N", 0.6667, 0.1667, 0.3654], ["N", 0.8333, 0.5, 0.3654], ["N", 0.0, 0.8333, 0.3654], ["N", 1.0, 0.3333, 0.3654], ["H", 0.3333, 1.0, 0.3435], ["H", 0.1667, 0.1667, 0.3435], ["H", 0.3333, 0.5, 0.3435], ["H", 0.5, 0.8333, 0.3435], ["H", 0.6667, 0.6667, 0.3435], ["H", 0.6667, 0.1667, 0.3435], ["H", 0.8333, 0.5, 0.3435], ["H", 0.0, 0.8333, 0.3435], ["H", 1.0, 0.3333, 0.3435], ["Ga", 0.0042, 0.5032, 0.0002], ["Ga", 0.1594, 0.836, 0.0014], ["Ga", 0.9928, 0.9969, 0.9974], ["Ga", 0.1654, 0.3358, 0.9992], ["Ga", 0.3335, 0.6706, 0.0018], ["Ga", 0.3345, 0.1701, 0.0002], ["Ga", 0.4987, 0.501, 0.9987], ["Ga", 0.6607, 0.8288, 0.9992], ["Ga", 0.496, 0.9983, 0.0023], ["Ga", 0.6623, 0.3377, 0.0], ["Ga", 0.831, 0.6651, 0.0015], ["Ga", 0.8278, 0.1737, 0.9963], ["N", 0.1662, 0.672, 0.0144], ["N", 0.3288, 0.0009, 0.0141], ["N", 0.1619, 0.1654, 0.0117], ["N", 0.3322, 0.5016, 0.0133], ["N", 0.5002, 0.8335, 0.0151], ["N", 0.4972, 0.3372, 0.0147], ["N", 0.6644, 0.6655, 0.0138], ["N", 0.8279, 0.0025, 0.0109], ["N", 0.6618, 0.1691, 0.0133], ["N", 0.8357, 0.5003, 0.0137], ["N", 0.9953, 0.836, 0.0143], ["N", 0.9979, 0.333, 0.0131], ["Ga", 0.1663, 0.6672, 0.056], ["Ga", 0.3327, 0.0004, 0.0559], ["Ga", 0.1656, 0.1662, 0.0546], ["Ga", 0.3335, 0.4997, 0.0554], ["Ga", 0.5006, 0.8332, 0.0563], ["Ga", 0.4999, 0.3343, 0.0558], ["Ga", 0.6658, 0.6662, 0.0556], ["Ga", 0.8326, 0.0008, 0.0541], ["Ga", 0.6669, 0.1676, 0.0552], ["Ga", 0.8338, 0.4997, 0.0556], ["Ga", 0.9994, 0.8343, 0.0559], ["Ga", 0.9993, 0.3327, 0.0551], ["N", 0.0, 0.5, 0.0695], ["N", 0.1667, 0.8333, 0.0695], ["N", 0.0, 0.0, 0.0695], ["N", 0.1667, 0.3333, 0.0695], ["N", 0.3333, 0.6667, 0.0695], ["N", 0.3333, 0.1667, 0.0695], ["N", 0.5, 0.5, 0.0695], ["N", 0.6667, 0.8333, 0.0695], ["N", 0.5, 0.0, 0.0695], ["N", 0.6667, 0.3333, 0.0695], ["N", 0.8333, 0.6667, 0.0695], ["N", 0.8333, 0.1667, 0.0695], ["Ga", 0.0, 0.5, 0.1115], ["Ga", 0.1667, 0.8333, 0.1115], ["Ga", 0.0, 0.0, 0.1115], ["Ga", 0.1667, 0.3333, 0.1115], ["Ga", 0.3333, 0.6667, 0.1115], ["Ga", 0.3333, 0.1667, 0.1115], ["Ga", 0.5, 0.5, 0.1115], ["Ga", 0.6667, 0.8333, 0.1115], ["Ga", 0.5, 0.0, 0.1115], ["Ga", 0.6667, 0.3333, 0.1115], ["Ga", 0.8333, 0.6667, 0.1115], ["Ga", 0.8333, 0.1667, 0.1115], ["N", 0.1667, 0.6667, 0.1252], ["N", 0.3333, 1.0, 0.1252], ["N", 0.1667, 0.1667, 0.1252], ["N", 0.3333, 0.5, 0.1252], ["N", 0.5, 0.8333, 0.1252], ["N", 0.5, 0.3333, 0.1252], ["N", 0.6667, 0.6667, 0.1252], ["N", 0.8333, 1.0, 0.1252], ["N", 0.6667, 0.1667, 0.1252], ["N", 0.8333, 0.5, 0.1252], ["N", 0.0, 0.8333, 0.1252], ["N", 1.0, 0.3333, 0.1252], ["Ga", 0.1667, 0.6667, 0.1672], ["Ga", 0.3333, 1.0, 0.1672], ["Ga", 0.1667, 0.1667, 0.1672], ["Ga", 0.3333, 0.5, 0.1672], ["Ga", 0.5, 0.8333, 0.1672], ["Ga", 0.5, 0.3333, 0.1672], ["Ga", 0.6667, 0.6667, 0.1672], ["Ga", 0.8333, 1.0, 0.1672], ["Ga", 0.6667, 0.1667, 0.1672], ["Ga", 0.8333, 0.5, 0.1672], ["Ga", 0.0, 0.8333, 0.1672], ["Ga", 1.0, 0.3333, 0.1672], ["N", 0.0, 0.5, 0.1809], ["N", 0.1667, 0.8333, 0.1809], ["N", 0.0, 0.0, 0.1809], ["N", 0.1667, 0.3333, 0.1809], ["N", 0.3333, 0.6667, 0.1809], ["N", 0.3333, 0.1667, 0.1809], ["N", 0.5, 0.5, 0.1809], ["N", 0.6667, 0.8333, 0.1809], ["N", 0.5, 0.0, 0.1809], ["N", 0.6667, 0.3333, 0.1809], ["N", 0.8333, 0.6667, 0.1809], ["N", 0.8333, 0.1667, 0.1809], ["Ga", 0.0, 0.5, 0.2229], ["Ga", 0.1667, 0.8333, 0.2229], ["Ga", 0.0, 0.0, 0.2229], ["Ga", 0.1667, 0.3333, 0.2229], ["Ga", 0.3333, 0.6667, 0.2229], ["Ga", 0.3333, 0.1667, 0.2229], ["Ga", 0.5, 0.5, 0.2229], ["Ga", 0.6667, 0.8333, 0.2229], ["Ga", 0.5, 0.0, 0.2229], ["Ga", 0.6667, 0.3333, 0.2229], ["Ga", 0.8333, 0.6667, 0.2229], ["Ga", 0.8333, 0.1667, 0.2229], ["N", 0.1667, 0.6667, 0.2367], ["N", 0.3333, 1.0, 0.2367], ["N", 0.1667, 0.1667, 0.2367], ["N", 0.3333, 0.5, 0.2367], ["N", 0.5, 0.8333, 0.2367], ["N", 0.5, 0.3333, 0.2367], ["N", 0.6667, 0.6667, 0.2367], ["N", 0.8333, 1.0, 0.2367], ["N", 0.6667, 0.1667, 0.2367], ["N", 0.8333, 0.5, 0.2367], ["N", 0.0, 0.8333, 0.2367], ["N", 1.0, 0.3333, 0.2367], ["H", 0.3333, 1.0, 0.2586], ["H", 0.1667, 0.1667, 0.2586], ["H", 0.3333, 0.5, 0.2586], ["H", 0.5, 0.8333, 0.2586], ["H", 0.6667, 0.6667, 0.2586], ["H", 0.6667, 0.1667, 0.2586], ["H", 0.8333, 0.5, 0.2586], ["H", 0.0, 0.8333, 0.2586], ["H", 1.0, 0.3333, 0.2586], ["O", 0.3712, 0.1048, 0.6874], ["O", 0.2134, 0.6835, 0.9151], ["O", 0.0426, 0.3926, 0.9099], ["O", 0.6713, 0.7404, 0.8003], ["Ta", 0.1843, 0.5123, 0.9353], ["O", 0.023, 0.4198, 0.8409], ["Pr", 0.2351, 0.3438, 0.7743], ["Ta", 0.62, 0.2252, 0.859], ["O", 0.8137, 0.1576, 0.6417], ["O", 0.4461, 0.7524, 0.7814], ["O", 0.2533, 0.1368, 0.7846], ["Pr", 0.0982, 0.9513, 0.6644], ["O", 0.8331, 0.084, 0.6956], ["O", 0.2031, 0.8498, 0.6415], ["O", 0.0575, 0.9527, 0.9039], ["Ta", 0.2792, 0.7269, 0.7662], ["Pr", 0.3121, 0.0638, 0.7377], ["O", 0.5433, 0.8093, 0.9053], ["O", 0.0876, 0.8671, 0.8197], ["Ta", 0.958, 0.273, 0.8669], ["O", 0.7031, 0.2554, 0.823], ["Ta", 0.8467, 0.1687, 0.7361], ["O", 0.0916, 0.861, 0.7141], ["O", 0.8565, 0.1125, 0.8991], ["O", 0.619, 0.7838, 0.9607], ["O", 0.546, 0.3463, 0.8587], ["Pr", 0.8414, 0.4238, 0.93], ["O", 0.8852, 0.8266, 0.857], ["O", 0.1417, 0.5529, 0.7783], ["O", 0.6917, 0.8414, 0.6441], ["Pr", 0.6992, 0.3802, 0.7349], ["O", 0.3192, 0.6783, 0.962], ["O", 0.887, 0.5846, 0.7596], ["O", 0.4328, 0.0534, 0.8291], ["Ta", 0.9131, 0.7351, 0.7282], ["O", 0.2838, 0.8932, 0.7803], ["O", 0.6497, 0.5735, 0.7548], ["O", 0.8013, 0.5695, 0.8167], ["O", 0.7079, 0.9972, 0.7528], ["Pr", 0.9187, 0.449, 0.8014], ["O", 0.349, 0.6578, 0.6422], ["O", 0.8013, 0.7981, 0.7106], ["O", 0.7606, 0.7799, 0.9139], ["O", 0.3441, 0.5273, 0.7414], ["O", 0.5273, 0.3896, 0.6953], ["Pr", 0.0789, 0.1692, 0.9232], ["Pr", 0.3663, 0.41, 0.8695], ["O", 0.5326, 0.98, 0.6435], ["Pr", 0.7528, 0.5829, 0.8679], ["O", 0.3552, 0.5428, 0.9157], ["Pr", 0.339, 0.7977, 0.673], ["Ta", 0.7759, 0.6664, 0.7853], ["O", 0.4685, 0.9582, 0.9636], ["O", 0.3397, 0.6192, 0.8497], ["O", 0.0241, 0.2195, 0.7463], ["O", 0.8068, 0.2659, 0.7674], ["Ta", 0.0794, 0.9145, 0.8633], ["O", 0.5805, 0.5147, 0.9086], ["Pr", 0.9932, 0.3178, 0.6728], ["Pr", 0.6038, 0.0606, 0.7916], ["O", 0.036, 0.5154, 0.9606], ["Ta", 0.4646, 0.2637, 0.6615], ["O", 0.9782, 0.9726, 0.9573], ["Pr", 0.7342, 0.9186, 0.8663], ["Pr", 0.3703, 0.8261, 0.8702], ["O", 0.3763, 0.956, 0.9123], ["Ta", 0.3729, 0.4368, 0.7095], ["Ta", 0.2975, 0.8351, 0.9422], ["O", 0.3091, 0.7653, 0.7278], ["O", 0.3901, 0.4773, 0.8102], ["O", 0.7992, 0.3389, 0.8773], ["O", 0.3657, 0.1937, 0.9615], ["O", 0.147, 0.7989, 0.8686], ["O", 0.6169, 0.2773, 0.6423], ["O", 0.1705, 0.3568, 0.9592], ["O", 0.8455, 0.3122, 0.7117], ["O", 0.8468, 0.6773, 0.9624], ["Ta", 0.6912, 0.9879, 0.6645], ["O", 0.1213, 0.2633, 0.8736], ["O", 0.8648, 0.1281, 0.8411], ["Ta", 0.9228, 0.7999, 0.9316], ["O", 0.0123, 0.0619, 0.6396], ["O", 0.8324, 0.5788, 0.7033], ["O", 0.2216, 0.3632, 0.6858], ["O", 0.8883, 0.7338, 0.6421], ["O", 0.327, 0.2726, 0.9109], ["Ta", 0.4861, 0.6687, 0.8229], ["O", 0.9132, 0.6508, 0.9087], ["O", 0.1493, 0.8428, 0.9601], ["O", 0.5055, 0.6198, 0.6962], ["O", 0.6579, 0.3734, 0.9619], ["O", 0.2221, 0.092, 0.8479], ["O", 0.5864, 0.2546, 0.9135], ["O", 0.5878, 0.6453, 0.8539], ["O", 0.0163, 0.4791, 0.6428], ["O", 0.497, 0.4991, 0.9585], ["O", 0.911, 0.8253, 0.7653], ["Pr", 0.6348, 0.0563, 0.9253], ["O", 0.5508, 0.8669, 0.8321], ["Ta", 0.5559, 0.6651, 0.9284], ["Ta", 0.4868, 0.328, 0.9347], ["Ta", 0.2604, 0.0202, 0.8122], ["O", 0.5897, 0.0531, 0.8746], ["O", 0.333, 0.2844, 0.7357], ["O", 0.5648, 0.897, 0.6947], ["O", 0.3056, 0.1652, 0.6379], ["Pr", 0.6938, 0.6285, 0.6708], ["Pr", 0.5865, 0.7642, 0.7362], ["O", 0.5289, 0.1538, 0.7544], ["O", 0.5045, 0.4491, 0.642], ["O", 0.8103, 0.2006, 0.958]]}, "definitions": "The barrier for holes is the channel's valence edge less the insulator's, and that for electrons is the insulator's conduction edge less the channel's. By our own rule, the glass's valence edge passes over one filled level for every 20 anions, which in oxides usually puts it 0.2 to 0.7 eV under the highest, and with nitrogen can put it further. Its conduction edge passes over up to as many empty levels that are spread over fewer than ten atoms.", "run_times": ["r²SCAN and HSE06 on the channel's crystal in our DFT code (4 atoms): 11 s on 16 vCPUs (Intel Xeon).", "melt, quench and vibrations of the glass with PET-MAD, 6 runs (96 atoms): 1,605 to 1,787 s each on 4 vCPUs (AMD EPYC).", "r²SCAN relaxation of the glass in our DFT code, 6 runs (96 atoms): 270 to 1,523 s each on 16 vCPUs (Intel Xeon).", "levels of the glass in our DFT code, once with HSE06 and twice with dielectric-dependent PBE0, 6 runs (96 atoms): 278 to 512 s each on 16 vCPUs (Intel Xeon).", "melt and quench of the insulator on the channel with PET-MAD, 10 runs (279 atoms): 1,014 to 1,425 s each on 16 vCPUs (AMD EPYC).", "r²SCAN relaxation of the stack in our DFT code, 10 runs (369 atoms): 547 to 2,892 s each on 16 vCPUs (Intel Xeon)."]}